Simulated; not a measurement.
{"formula": "NiCo(TeO3)2", "space_group": "C2", "property": "effective masses", "method": {"name": "r²SCAN+U without spin–orbit coupling or phonons, as the bare bands' conductivity masses, averaged over each edge's carriers at 300 K", "program": "The DFT code and BoltzTraP2 26.3.1", "known_error": "We have no test on magnets, whose masses depend strongly on the functional and the U."}, "notes": ["A carrier's mass is the harmonic mean over directions.", "The distance to the next band is the least at one k-point, among the states within 0.1 eV of the edge.", "A density-of-states mass is that of one band with both spins which would hold as many carriers.", "The moments are held in their order, which a real crystal may have lost at 300 K. Another order, even of nearly the same energy, can halve or double a heavy mass.", "These masses can depend strongly on the U, and with the same U two codes differed by a quarter in one of our tests. Real carriers in such a crystal may hop as small polarons, which are left out.", "Coordinates of k are in the reciprocal axes of the conventional cell.", "The remaining notes are on the crystal's structure and ground state.", "In our tests on oxides, the gap in r²SCAN with a U missed measured ones by 0.5 eV on average, and was about as often too wide as too narrow.", "r²SCAN+U can choose the wrong magnetic order, or give one to a crystal that really has none."], "values": {"electron_mass_mₑ": 1.1, "electron_masses_by_direction_mₑ": {"at 6° from the normal to the bc plane": 1.0, "along b": 1.1, "at 6° from c": 1.1}, "electron_density_of_states_mass_mₑ": 1.0, "effective_density_of_conduction_states_at_300_K_per_cm3": 2.7e+19, "conduction_bottom_at": "zone-boundary point k = (0.5, 0.5, −0.5)", "distance_to_the_next_conduction_band_of_its_spin_eV": 0.74, "distance_to_the_conduction_bottom_of_the_other_spin_eV": 0.24, "hole_mass_mₑ": 2.5, "hole_masses_by_direction_mₑ": {"at 9° from the normal to the ab plane": 1.4, "along b": 3.7, "at 9° from a": 5.5}, "hole_density_of_states_mass_mₑ": 1.6, "effective_density_of_valence_states_at_300_K_per_cm3": 5e+19, "valence_top_at": "zone-boundary point k = (0, 0, 0.5)", "distance_to_the_next_valence_band_of_its_spin_eV": 0.19, "distance_to_the_valence_top_of_the_other_spin_eV": 0.43}, "structure": {"cell": {"a": 9.413, "b": 6.586, "c": 5.826, "beta": 127.56}, "sites": [["Ni", "2a", 0, 0, 0], ["Co", "2b", 0, 0.5864, 0.5], ["Te", "4c", 0.2329, 0.1677, 0.7704], ["O", "4c", 0.0406, 0.2022, 0.7845], ["O", "4c", 0.071, 0.7484, 0.839], ["O", "4c", 0.2325, 0.443, 0.6734]], "relaxed_in": "r²SCAN+U (U = 2.4 eV on Ni and 2.3 eV on Co)", "starting_structure": "a calculated one from the Alexandria database"}, "ground_state": {"method": "r²SCAN+U", "program": "dft", "energy_above_hull_meV_per_atom": 46, "magnetic_order": "ferrimagnetic"}, "run_times": {"this_property": ["r²SCAN+U single point with band energies, 5 runs (10 atoms, 294 k-points, spin-polarised): from 23 s (bands at 100 k-points) to 47 s (bands at 320 k-points) on 16 vCPUs (AMD EPYC), summing to 2.9 min.", "BoltzTraP2, band interpolation and Boltzmann transport (10 atoms, 6 bands, 607 irreducible k-points): 13 s on 4 vCPUs (AMD EPYC).", "Together these used 47 vCPU-minutes."]}}